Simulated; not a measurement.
{"formula": "BaNiCuSi", "space_group": "P6_3mc", "property": "orbital make-up of the electronic states", "method": {"name": "r²SCAN, with Löwdin's projections of the states", "program": "our DFT code", "known_error": "In our tests on 61 crystals, our DFT code and VASP agreed within 0.05 eV on a centre and 1 point on a share nine times in ten, but another choice of orbitals often changes a share by 10 to 60% of itself, and typically moves a centre by 0.1 eV, or by 0.3 for an early metal's d and 0.7 for a metal's p."}, "notes": ["Our DFT code projects the states on free atoms' orbitals, made orthogonal by Löwdin's method, and our own script averages over energy, so counts and shares are approximate.", "A shell's centre is the mean energy of the middle 80% of its filled states, over all its element's atoms, and its marks are the means around their 10% and 90% points. Its count includes its share of the bonds, so a formally empty shell has one too.", "Energies are from the Fermi level, and states are counted down to −12 eV, or −17 for Ba 5p and Si 3p. A shell may have gaps between its marks, so its centre is a mean and needn't be a level. Weight in a distant band can pull a mark far out, and the centre too.", "Densities of states are of both spins, and are converged to about 5%, except beside narrow peaks and in dips. Those at the Fermi level are averaged over about 0.1 eV, so beside a steep edge they take in its tail.", "The rest of the states lies in shells that aren't named, such as most elements' outer s, or in no orbital, as between the atoms. Most metals' empty p shells aren't projected on, so their neighbours' counts and shares take in part of that weight.", "The empty d shell of Ba is projected on for the shares, and not for the counts.", "The d shell of Ba is wide enough to take in part of the neighbours' states, so its weight at the Fermi level can be too high.", "These states are calculated without spin–orbit coupling, which would split Ba 5p."], "structure": {"cell": {"a": 4.094, "c": 11.265}, "sites": [["Ba", "2b", "1/3", "2/3", 0], ["Ni", "2b", "1/3", "2/3", 0.2787], ["Cu", "2b", "1/3", "2/3", 0.7213], ["Si", "2a", 0, 0, 0.2602]], "relaxed_in": "r²SCAN", "starting_structure": "a calculated one from the Open Quantum Materials Database"}, "values": {"filled_shells": {"Ba 5p": {"electrons_per_atom": 6.0, "centre_eV": -14.02, "lower_mark_eV": -14.4, "upper_mark_eV": -13.6}, "Ni 3d": {"electrons_per_atom": 9.0, "centre_eV": -1.79, "lower_mark_eV": -3.4, "upper_mark_eV": -0.9}, "Cu 3d": {"electrons_per_atom": 9.7, "centre_eV": -3.5, "lower_mark_eV": -4.5, "upper_mark_eV": -2.1}, "Si 3p": {"electrons_per_atom": 3.7, "centre_eV": -3.16, "lower_mark_eV": -5.6, "upper_mark_eV": -0.6}}, "states_at_the_fermi_level_per_eV_per_atom": 0.48, "mean_states_per_eV_per_atom_in_ranges_from_the_fermi_level": {"−1.5 to 0 eV": 0.87, "−0.3 to 0 eV": 0.56, "0 to 0.3 eV": 0.51, "0 to 1.5 eV": 0.56}, "shares_at_the_fermi_level_percent": {"Ni 3d": 30, "Ba 5d": 27, "Si 3p": 23, "Cu 3d": 6, "the rest": 14}, "states_at_the_fermi_level_per_eV_per_atom_of_its_element": {"Ba 5d": 0.52, "Ni 3d": 0.59, "Cu 3d": 0.12, "Si 3p": 0.44}}, "ground_state": {"method": "r²SCAN", "program": "our DFT code", "energy_above_hull_meV_per_atom": 36, "magnetic_order": "none"}, "notes_on_the_results": {"notes": ["Within 1.5 eV of the Fermi level the density of states, per eV and atom and averaged over about 0.1 eV, is highest (3.30) at the lower end of that range. Within 1.5 eV of the Fermi level it is lowest (0.42) at +0.40 eV."]}, "run_times": {"this_property": ["Our DFT code, r²SCAN single point with density of states, 2 runs (8 atoms, 400 k-points, 2,166-point k-mesh for the density of states): 92 to 94 s each on 4 vCPUs (AMD EPYC).", "Of these, the runs added for the analysis of the shells (methods run: r²SCAN) used 6.1 vCPU-minutes.", "Of these, the runs added for the analysis of the Fermi level (methods run: r²SCAN) used 6.3 vCPU-minutes.", "A calculation may also rest on runs that weren't added for it."]}}